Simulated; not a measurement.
{"series": "dissociative adsorption, as the site changes (reaction: SnH₄(g) → SnH₃* + H*; crystal: Si; face: (001)-2×1 with rebonded SB steps; cover of the other sites: none)", "what_changes": "the site", "about": "These values are gathered from the members' own records, and the series may have further members that aren't given here. A pair of members is compared in the methods that have both. The methods disagree on it if two put it in opposite orders, each by more than any stated margin, and it's otherwise too close to tell if one is within that margin. Signs are counted likewise. A percentage is null where the mean size is within the margin. Agreement between methods doesn't show that they're right.", "quantities": [{"quantity": "the reaction energy, in eV", "methods_and_checks": ["Plane-wave PAW DFT on slabs in the DFT code, with no zero-point terms. A learned potential proposed the structures, r²SCAN+rVV10 converged them, and any other method is a single point on those. This sort of step missed our check against measurements. Against 3 measured activation energies of hydrides' and HCl's sticking on Si(001) and Ge(001), with zero-point terms added and the lowest of our mechanisms for each, r²SCAN+rVV10 was off by 0.33 eV on average (98% of their mean size), and too low in each. On the same structures the error was 0.26 eV (77%) in HSE06-D3(BJ), 0.21 eV (62%) in rev-vdW-DF2, 0.19 eV (57%) in RPBE. An apparent activation energy of sticking is only a rough measure of the saddle's energy from the gas. RPBE has no dispersion term, so can put a state that dispersion binds, as it does a large adsorbed molecule, far too high. The methods' agreement is therefore also counted without it."], "members": [{"member": "at the two atoms of the upper terrace's last dimer (bare Si and bare Si)", "note": "Its own record lists a doubt.", "r²SCAN+rVV10": -2.46, "HSE06-D3(BJ)": -2.58, "rev-vdW-DF2": -2.24, "RPBE": -1.91}, {"member": "at two neighbouring rebonded atoms at a step's foot (bare Si and bare Si)", "note": "Its own record lists a doubt.", "r²SCAN+rVV10": -2.75, "HSE06-D3(BJ)": -2.83, "rev-vdW-DF2": -2.44, "RPBE": -2.06}], "agreement": {"margin": 0.03, "all methods but RPBE": {"on_each_member's_sign": {"agree": 2, "disagree": 0}, "on_each_pair's_order": {"agree": 1, "disagree": 0}}, "all methods": {"on_each_member's_sign": {"agree": 2, "disagree": 0}, "on_each_pair's_order": {"agree": 1, "disagree": 0}}, "HSE06-D3(BJ) against r²SCAN+rVV10": {"on_each_member's_sign": {"agree": 2, "disagree": 0}, "on_each_pair's_order": {"agree": 1, "disagree": 0}, "mean_difference": -0.1, "mean_absolute_difference_as_percent_of_the_mean_size": 3.8, "mean_absolute_difference_in_changes_between_members_as_percent_of_their_mean_size": 13.8}, "rev-vdW-DF2 against r²SCAN+rVV10": {"on_each_member's_sign": {"agree": 2, "disagree": 0}, "on_each_pair's_order": {"agree": 1, "disagree": 0}, "mean_difference": 0.265, "mean_absolute_difference_as_percent_of_the_mean_size": 10.2, "mean_absolute_difference_in_changes_between_members_as_percent_of_their_mean_size": 31.0}, "RPBE against r²SCAN+rVV10": {"on_each_member's_sign": {"agree": 2, "disagree": 0}, "on_each_pair's_order": {"agree": 1, "disagree": 0}, "mean_difference": 0.62, "mean_absolute_difference_as_percent_of_the_mean_size": 23.8, "mean_absolute_difference_in_changes_between_members_as_percent_of_their_mean_size": 48.3}}}]}